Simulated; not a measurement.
{"series": "The ions of Ir(EtCp)L (L neutral), in the gas", "what_changes": "the ligand L", "about": "These values are gathered from the members' own records, and the series may have further members that aren't given here. A pair of members is compared in the methods that have both. The methods disagree on it if two put it in opposite orders, each by more than any stated margin, and it's otherwise too close to tell if one is within that margin. Signs are counted likewise. A percentage is null where the mean size is within the margin. Agreement between methods doesn't show that they're right.", "quantities": [{"quantity": "the vertical ionisation energy, in eV", "methods_and_checks": ["Single points in PySCF, in a triple-zeta basis with diffuse functions (quadruple zeta for CCSD(T)), on ωB97X-D3(BJ) structures, with a shared spin–orbit shift and, unless the value is vertical, zero-point energy. A member may never have been made. The check that follows covers only the members that are marked as within it. On 24 measured vertical ionisation energies of transition metals' compounds (d⁰ and d¹⁰ halides and oxides, metallocenes and two carbonyls), ωB97M-V is off by a mean of 0.22 eV (2.3%), which passes the limit of 5% that was set beforehand, as do its trends."], "members": [{"member": "Ir(EtCp)(cod) (L = cod, 1,5-cyclooctadiene)", "ωB97M-V": 7.07, "PBE0-D3(BJ)": 6.91, "r²SCAN-D4": 6.84, "B2GP-PLYP-D3(BJ)": 7.02}, {"member": "Ir(EtCp)(C2H4) (L = C2H4, ethylene)", "ωB97M-V": 7.01, "PBE0-D3(BJ)": 6.93, "r²SCAN-D4": 6.86, "B2GP-PLYP-D3(BJ)": 7.03}, {"member": "Ir(EtCp)(CO) (L = CO, carbonyl)", "note": "The singlet of Ir(EtCp)(CO) lies too close to its triplet to be sure of its spin.", "ωB97M-V": 6.93, "PBE0-D3(BJ)": 6.96, "r²SCAN-D4": 7.05, "B2GP-PLYP-D3(BJ)": 6.91}], "agreement": {"margin": 0.05, "all methods": {"on_each_member's_sign": {"agree": 3, "disagree": 0}, "on_each_pair's_order": {"agree": 0, "disagree": 2, "too_close_to_tell": 1}}, "PBE0-D3(BJ) against ωB97M-V": {"on_each_member's_sign": {"agree": 3, "disagree": 0}, "on_each_pair's_order": {"agree": 0, "disagree": 0, "too_close_to_tell": 3}, "mean_difference": -0.07, "mean_absolute_difference_as_percent_of_the_mean_size": 1.3, "mean_absolute_difference_in_changes_between_members_as_percent_of_their_mean_size": 135.7}, "r²SCAN-D4 against ωB97M-V": {"on_each_member's_sign": {"agree": 3, "disagree": 0}, "on_each_pair's_order": {"agree": 0, "disagree": 2, "too_close_to_tell": 1}, "mean_difference": -0.0867, "mean_absolute_difference_as_percent_of_the_mean_size": 2.4, "mean_absolute_difference_in_changes_between_members_as_percent_of_their_mean_size": 250.0}, "B2GP-PLYP-D3(BJ) against ωB97M-V": {"on_each_member's_sign": {"agree": 3, "disagree": 0}, "on_each_pair's_order": {"agree": 2, "disagree": 0, "too_close_to_tell": 1}, "mean_difference": -0.0167, "mean_absolute_difference_as_percent_of_the_mean_size": 0.4, "mean_absolute_difference_in_changes_between_members_as_percent_of_their_mean_size": 50.0}}}, {"quantity": "the adiabatic ionisation energy, in eV", "methods_and_checks": ["Single points in PySCF, in a triple-zeta basis with diffuse functions (quadruple zeta for CCSD(T)), on ωB97X-D3(BJ) structures, with a shared spin–orbit shift and, unless the value is vertical, zero-point energy. A member may never have been made. Each ion has the lowest form that any start reached. Other isomers weren't searched for, and may lie lower. The check that follows covers only the members that are marked as within it. On 23 measured adiabatic ionisation energies of transition metals' compounds (small oxides, carbonyls, Cp compounds and three monofluorides), ωB97M-V is off by a mean of 0.22 eV (2.9%), which passes the limit of 5% that was set beforehand, as do its trends."], "members": [{"member": "Ir(EtCp)(cod) (L = cod, 1,5-cyclooctadiene)", "ωB97M-V": 6.56, "PBE0-D3(BJ)": 6.51, "r²SCAN-D4": 6.47, "B2GP-PLYP-D3(BJ)": 6.63}, {"member": "Ir(EtCp)(C2H4) (L = C2H4, ethylene)", "ωB97M-V": 6.66, "PBE0-D3(BJ)": 6.62, "r²SCAN-D4": 6.58, "B2GP-PLYP-D3(BJ)": 6.67}, {"member": "Ir(EtCp)(CO) (L = CO, carbonyl)", "note": "The singlet of Ir(EtCp)(CO) lies too close to its triplet to be sure of its spin.", "ωB97M-V": 6.65, "PBE0-D3(BJ)": 6.69, "r²SCAN-D4": 6.82, "B2GP-PLYP-D3(BJ)": 6.65}], "agreement": {"margin": 0.05, "all methods": {"on_each_member's_sign": {"agree": 3, "disagree": 0}, "on_each_pair's_order": {"agree": 0, "disagree": 0, "too_close_to_tell": 3}}, "PBE0-D3(BJ) against ωB97M-V": {"on_each_member's_sign": {"agree": 3, "disagree": 0}, "on_each_pair's_order": {"agree": 2, "disagree": 0, "too_close_to_tell": 1}, "mean_difference": -0.0167, "mean_absolute_difference_as_percent_of_the_mean_size": 0.7, "mean_absolute_difference_in_changes_between_members_as_percent_of_their_mean_size": 90.0}, "r²SCAN-D4 against ωB97M-V": {"on_each_member's_sign": {"agree": 3, "disagree": 0}, "on_each_pair's_order": {"agree": 2, "disagree": 0, "too_close_to_tell": 1}, "mean_difference": 0.0, "mean_absolute_difference_as_percent_of_the_mean_size": 1.7, "mean_absolute_difference_in_changes_between_members_as_percent_of_their_mean_size": 260.0}, "B2GP-PLYP-D3(BJ) against ωB97M-V": {"on_each_member's_sign": {"agree": 3, "disagree": 0}, "on_each_pair's_order": {"agree": 0, "disagree": 0, "too_close_to_tell": 3}, "mean_difference": 0.0267, "mean_absolute_difference_as_percent_of_the_mean_size": 0.4, "mean_absolute_difference_in_changes_between_members_as_percent_of_their_mean_size": 70.0}}}, {"quantity": "the adiabatic electron affinity, in eV", "methods_and_checks": ["Single points in PySCF, in a triple-zeta basis with diffuse functions (quadruple zeta for CCSD(T)), on ωB97X-D3(BJ) structures, with a shared spin–orbit shift and, unless the value is vertical, zero-point energy. A member may never have been made. Each ion has the lowest form that any start reached. Other isomers weren't searched for, and may lie lower. The check that follows covers only the members that are marked as within it. On 36 measured adiabatic electron affinities of transition metals' compounds (mostly oxides and carbonyls, with only two halides), ωB97M-V is off by a mean of 0.20 eV (9.8%), which passes the limit of 12% that was set beforehand, as do its trends."], "members": [{"member": "Ir(EtCp)(cod) (L = cod, 1,5-cyclooctadiene)", "note": "In ωB97M-V the anion lies above the neutral and a free electron, so it's at best metastable.", "ωB97M-V": -0.79, "PBE0-D3(BJ)": -0.73, "r²SCAN-D4": -0.53, "B2GP-PLYP-D3(BJ)": -0.73}, {"member": "Ir(EtCp)(C2H4) (L = C2H4, ethylene)", "ωB97M-V": 0.86, "PBE0-D3(BJ)": 0.8, "r²SCAN-D4": 0.86, "B2GP-PLYP-D3(BJ)": 0.79}, {"member": "Ir(EtCp)(CO) (L = CO, carbonyl)", "note": "The singlet of Ir(EtCp)(CO) lies too close to its triplet to be sure of its spin.", "ωB97M-V": 1.52, "PBE0-D3(BJ)": 1.54, "r²SCAN-D4": 1.59, "B2GP-PLYP-D3(BJ)": 1.79}], "agreement": {"margin": 0.05, "all methods": {"on_each_member's_sign": {"agree": 3, "disagree": 0}, "on_each_pair's_order": {"agree": 3, "disagree": 0}}, "PBE0-D3(BJ) against ωB97M-V": {"on_each_member's_sign": {"agree": 3, "disagree": 0}, "on_each_pair's_order": {"agree": 3, "disagree": 0}, "mean_difference": 0.00667, "mean_absolute_difference_as_percent_of_the_mean_size": 4.4, "mean_absolute_difference_in_changes_between_members_as_percent_of_their_mean_size": 5.2}, "r²SCAN-D4 against ωB97M-V": {"on_each_member's_sign": {"agree": 3, "disagree": 0}, "on_each_pair's_order": {"agree": 3, "disagree": 0}, "mean_difference": 0.11, "mean_absolute_difference_as_percent_of_the_mean_size": 10.4, "mean_absolute_difference_in_changes_between_members_as_percent_of_their_mean_size": 11.3}, "B2GP-PLYP-D3(BJ) against ωB97M-V": {"on_each_member's_sign": {"agree": 3, "disagree": 0}, "on_each_pair's_order": {"agree": 3, "disagree": 0}, "mean_difference": 0.0867, "mean_absolute_difference_as_percent_of_the_mean_size": 12.6, "mean_absolute_difference_in_changes_between_members_as_percent_of_their_mean_size": 14.7}}}, {"quantity": "the peak of the total cross section for ionisation by electrons, in Å²", "methods_and_checks": ["The binary-encounter-Bethe (BEB) model, on PySCF's Hartree–Fock orbitals with its threshold moved to DFT's ionisation energy, or on G₀W₀'s levels from ωB97X-D3(BJ). Both have core potentials beyond Ne. On 1 measured peak cross section of a transition metal's compound, BEB on Hartree–Fock's levels is off by 0.30 Å² (2.0%), but that is too few to judge."], "members": [{"member": "Ir(EtCp)(cod) (L = cod, 1,5-cyclooctadiene)", "BEB on Hartree–Fock's levels": 41.4, "BEB on G₀W₀'s levels": 49.2}, {"member": "Ir(EtCp)(C2H4) (L = C2H4, ethylene)", "BEB on Hartree–Fock's levels": 27.6, "BEB on G₀W₀'s levels": 32.6}, {"member": "Ir(EtCp)(CO) (L = CO, carbonyl)", "note": "The singlet of Ir(EtCp)(CO) lies too close to its triplet to be sure of its spin.", "BEB on Hartree–Fock's levels": 23.8, "BEB on G₀W₀'s levels": 28.2}], "agreement": {"BEB on G₀W₀'s levels against BEB on Hartree–Fock's levels": {"on_each_member's_sign": {"agree": 3, "disagree": 0}, "on_each_pair's_order": {"agree": 3, "disagree": 0}, "mean_difference": 5.73, "mean_absolute_difference_as_percent_of_the_mean_size": 18.5, "mean_absolute_difference_in_changes_between_members_as_percent_of_their_mean_size": 19.3}}}, {"quantity": "the mean static electronic polarisability, in Å³", "methods_and_checks": ["ωB97M-V without its VV10 term, in PySCF, with all electrons in x2c-TZVPPall and diffuse functions. The polarisability is the electronic part alone, from the dipole in small static fields. The check that follows covers only the members that are marked as within it. On 16 measured polarisabilities (of hydrides, halides, three metallocenes and OsO4), ωB97M-V is off by a mean of 0.31 Å³ (3.6%), which passes the limit of 6% that was set beforehand, as do its trends."], "members": [{"member": "Ir(EtCp)(cod) (L = cod, 1,5-cyclooctadiene)", "ωB97M-V": 29.2}, {"member": "Ir(EtCp)(C2H4) (L = C2H4, ethylene)", "ωB97M-V": 20.3}, {"member": "Ir(EtCp)(CO) (L = CO, carbonyl)", "note": "The singlet of Ir(EtCp)(CO) lies too close to its triplet to be sure of its spin.", "ωB97M-V": 19.6}]}]}